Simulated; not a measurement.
{"formula": "YAl3(BO3)4", "space_group": "R32", "property": "point defect", "of": {"defect": "F on O's site", "site": ["O", "9e", 0.1488, 0, 0.5]}, "method": {"name": "HSE06 supercell at one k-point, with the atoms held where r²SCAN left them after a search in PBEsol, and corrected for its size", "program": "VASP 6.6.1, with our DFT code for the band gap and the permittivities, and pydefect 0.10.1 for the correction", "known_error": "Twenty donors' levels were 0.13 eV from measured ones on average, but the eight deeper than 0.1 eV were 0.3 off and the worst 1.2."}, "notes": ["Charges from +1 to −1 were calculated, in a supercell of 120 atoms whose images lie 11.0 Å apart. There, at one mean-value k-point, away from Γ, VASP relaxed twelve defect structures with PBEsol, and then, with r²SCAN, the best at each charge that the defect held. A relaxation stops, often at its first step in the second functional, once it is predicted to gain under 4 meV more in the first or 8 meV in the second, and that gain is counted. One that runs out of steps may have up to 50 meV left. The size correction (after Kumagai and Oba) uses a static permittivity of 9.8 to 10.9 by axis. Of three sites it is on the one that is lowest at a charge of +1, by 0.23 and 0.26 eV in PBEsol. Its other charges were started only there, and on another site its levels may differ.", "Only the nearest neighbours are listed, so longer bonds may be left out.", "The remaining notes are on the crystal's structure and ground state.", "The gap in r²SCAN is typically 20 to 30% too narrow, by our tests."], "caution": "Some of these results are doubtful; see the notes after them.", "structure": {"cell": {"a": 9.286, "c": 7.225}, "sites": [["Y", "3a", 0, 0, 0], ["Al", "9d", 0.4442, 0, 0], ["B", "3b", 0, 0, 0.5], ["B", "9e", 0.557, 0, 0.5], ["O", "9e", 0.1488, 0, 0.5], ["O", "9e", 0.4087, 0, 0.5], ["O", "18f", 0.0331, 0.816, 0.1881]], "relaxed_in": "r²SCAN", "starting_structure": "a calculated one from the Materials Project"}, "values": {"host_band_gap_eV": 7.37, "stable_charges": [1, -1], "further_charges_may_be_stable": true, "transition_levels": [{"charges": "+1/-1", "above_valence_band_eV": 5.7, "below_conduction_band_eV": 1.67}]}, "ground_state": {"method": "r²SCAN", "program": "our DFT code", "energy_above_hull_meV_per_atom": 0, "magnetic_order": "none"}, "notes_on_the_results": {"notes": ["VASP then ran HSE06 on three of the defect's structures and on the perfect cell, with the atoms held. Those are the states that were stable in r²SCAN or might become so, and the hybrid hasn't tested any other charge. The valence-band top is the perfect cell's highest level, moved by r²SCAN's step from its k-point to the true top, and the gap of 7.4 eV is HSE06's by our DFT code.", "As the Fermi level rises through the gap, the defect's charge goes from +1 to −1. (+1/−1) lies 5.70 eV above the valence-band top and 1.67 eV below the conduction-band bottom. It takes more than one electron at once, but there the charge 0 lies 0.09 eV higher, so near that a negative U isn't shown.", "Counting from the valence-band top, the study from r²SCAN's energies, in the same gap, has (+1/−1) at 5.70 eV.", "At a charge of +1, it has 1 B at 1.46 Å and 1 Al at 2.15 Å, where O had 1 B at 1.38 Å and 2 Al at 1.92 Å (of which 1 Al is now 2.16 Å away). At a charge of −1, it has 2 Al at 1.85 to 1.87 Å and 1 B at 2.13 Å, where O had 1 B at 1.38 Å and 2 Al at 1.92 Å, and one B atom has moved 0.8 Å away from the defect's site.", "HSE06 often makes so wide a gap too narrow, by a few tenths of an eV or, in the widest, by over 2 eV, so levels may lie further from one edge or both than is given, and one just inside the true gap may be missed."]}, "run_times": {"this_property": ["Our DFT code, r²SCAN single point (20 atoms, 4×4×4 k-mesh): 9 s on 4 vCPUs (AMD EPYC).", "Our DFT code, HSE06 single point with band energies (20 atoms, 28 k-points, bands at 4 k-points): 42 s on 16 vCPUs (AMD EPYC).", "Our DFT code, r²SCAN single point with band energies (20 atoms, 100 k-points, bands at 4 k-points): 10 s on 4 vCPUs (AMD EPYC).", "Our DFT code, r²SCAN DFPT Γ-point phonons, permittivity and Born charges with their ground state (20 atoms, 4×4×4 k-mesh, further k-points of its own for the field's response): 20 s on 16 vCPUs (AMD EPYC).", "pydefect, finite-size charge corrections, 13 runs: 2 to 4 s each on 4 vCPUs, summing to 32 s.", "Its runs, timed or not, include those on the perfect crystal, and the semilocal search for the defect's structures."]}}